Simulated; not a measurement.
{"formula": "MnCr2VO6", "space_group": "P1", "property": "a calculation that gave no result", "of": {"calculation": "a switching path"}, "method": {"name": "a switching path, for the crystal as relaxed in r²SCAN+U (U = 1.7 eV on Mn, 1 eV on Cr and 1 eV on V)", "program": "The DFT code for the ground state"}, "notes": ["The remaining notes are on the crystal's structure and ground state.", "In our tests on oxides, the gap in r²SCAN with a U missed measured ones by 0.5 eV on average, and was about as often too wide as too narrow.", "r²SCAN+U can choose the wrong magnetic order, or give one to a crystal that really has none."], "structure": {"cell": {"a": 5.017, "b": 5.059, "c": 5.446, "alpha": 62.02, "beta": 62.16, "gamma": 60.02}, "sites": [["Mn", "1a", 0, 0, 0], ["Cr", "1a", 0.2889, 0.2879, 0.1253], ["Cr", "1a", 0.7877, 0.7964, 0.6196], ["V", "1a", 0.4956, 0.4832, 0.5288], ["O", "1a", 0.0875, 0.4162, 0.8232], ["O", "1a", 0.1943, 0.8843, 0.3428], ["O", "1a", 0.409, 0.67, 0.8301], ["O", "1a", 0.5571, 0.2015, 0.3492], ["O", "1a", 0.6678, 0.0831, 0.8301], ["O", "1a", 0.8714, 0.5618, 0.3522]], "relaxed_in": "r²SCAN+U (U = 1.7 eV on Mn, 1 eV on Cr and 1 eV on V)", "starting_structure": "a calculated one from the Alexandria database"}, "ground_state": {"method": "r²SCAN+U", "program": "dft", "energy_above_hull_meV_per_atom": 55, "magnetic_order": "ferrimagnetic"}, "notes_on_the_results": {"notes": ["The polarisation would be the change from a reference, a non-polar structure halfway to the reversed crystal, and each one that DFT was given couldn't be relaxed, or changed too far as it relaxed."]}, "run_times": {"this_calculation": ["r²SCAN+U relaxation, 4 runs (10 atoms, spin-polarised): from 16 s (392 k-points, 2 steps) to 88 s (210 k-points, 13 steps) on 16 vCPUs, summing to 3.4 min."]}}